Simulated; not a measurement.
{"formula": "Pd3PtSb2", "space_group": "Cmc2_1", "property": "electric field gradients and quadrupole couplings", "method": {"name": "r²SCAN", "program": "our DFT code", "known_error": "These runs use's own PAW data, which differ from the ground state's."}, "notes": ["The gradients are for atoms at rest. Vzz is the tensor's principal value of largest size. A coupling is the size of eQVzz/h, for the isotope's tabulated quadrupole moment Q (Stone, IAEA, INDC(NDS)-0833, 2021). A site's number counts its element's sites in the structure's order.", "Spin–orbit coupling is left out, which can move the gradients at and beside Pt and Sb. In our tests it moved some heavy elements' by next to nothing, and Bi's in Bi₂Se₃ by over half.", "We haven't compared a gradient at Pt with measurement, so the known error doesn't cover it."], "caution": "Some of these results are doubtful; see the notes after them.", "values": {"sites": {"Pd1": {"Vzz_1e21_V_per_m2": -3.42, "asymmetry": 0.4, "isotope": "105Pd", "quadrupole_coupling_size_MHz": 54.5, "highest_NQR_line_MHz": 15.9}, "Pd2": {"Vzz_1e21_V_per_m2": -2.35, "asymmetry": 0.91, "isotope": "105Pd", "quadrupole_coupling_size_MHz": 37.5, "highest_NQR_line_MHz": 10.1}, "Pd3": {"Vzz_1e21_V_per_m2": 2.35, "asymmetry": 0.61, "isotope": "105Pd", "quadrupole_coupling_size_MHz": 37.5, "highest_NQR_line_MHz": 10.6}, "Pt": {"Vzz_1e21_V_per_m2": -7.45, "asymmetry": 0.91, "Vzz_axis": "towards a neighbouring Sb"}, "Sb1": {"Vzz_1e21_V_per_m2": -9.55, "asymmetry": 0.6, "isotope": "121Sb", "quadrupole_coupling_size_MHz": 125, "highest_NQR_line_MHz": 35.4}, "Sb2": {"Vzz_1e21_V_per_m2": 14.5, "asymmetry": 0.37, "isotope": "121Sb", "quadrupole_coupling_size_MHz": 191, "highest_NQR_line_MHz": 55.8}}}, "structure": {"cell": {"a": 3.56, "b": 17.495, "c": 6.852}, "sites": [["Pd", "4a", 0, 0.0383, 0], ["Pd", "4a", 0, 0.1712, 0.4006], ["Pd", "4a", 0, 0.413, 0.1808], ["Pt", "4a", 0, 0.3279, 0.5547], ["Sb", "4a", 0, 0.2039, 0.7843], ["Sb", "4a", 0, 0.4433, 0.8072]], "relaxed_in": "r²SCAN", "starting_structure": "a calculated one, made by putting other elements into a structure from the Materials Project or the Crystallography Open Database and relaxing it with the learned potential PET-OMat"}, "ground_state": {"method": "r²SCAN", "program": "our DFT code", "energy_above_hull_meV_per_atom": 15, "magnetic_order": "none"}, "notes_on_the_results": {"notes": ["By Löwdin's projections in our DFT code, Pt's d orbitals hold 9.11 electrons, and dxy + dx²−y² − (dxz + dyz)/2 − dz² is −0.07, with z along the axis of Vzz. These counts move charge from anions to cations, so they compare only between sites with like neighbours, and to about 0.03 electron. A positive imbalance makes Vzz more positive, but uneven p orbitals, which aren't counted, often outweigh it.", "The gradient at Pd1, Pd2, Pd3 and Pt is what is left of large parts that cancel. In our repeats of gradients over 0.3 × 10²¹ V/m² that passed our other checks, our DFT code's and VASP's sizes differed by over a quarter at 3 of 36 sites of Pd.", "At Pd1, Pd2, Pd3, Sb1 and Sb2, a coarser mesh of k-points may change the gradient by up to a quarter, or by 0.04 × 10²¹ V/m² where it is small.", "Where the asymmetry is near 1, Vzz's sign and axis say little."]}, "run_times": {"this_property": ["Our DFT code, r²SCAN single point with electric field gradients (12 atoms, 900 k-points): 1.8 min on 4 vCPUs (Intel Xeon).", "Our DFT code, r²SCAN single point with electric field gradients on a coarser k-mesh as a check (12 atoms, 400 k-points): 86 s on 4 vCPUs (Intel Xeon).", "Our DFT code, r²SCAN single point (12 atoms, 400 k-points): 79 s on 4 vCPUs (AMD EPYC).", "Together these used 18 vCPU-minutes."]}}